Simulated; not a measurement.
{"formula": "NaCeIrH6", "space_group": "F-43m", "property": "optical response and colour of a metal", "method": {"name": "r²SCAN", "program": "dft", "known_error": "In our tests on 21 metals, its reflectance near 633 nm missed the measured one by 4 percentage points in the median, but by 19 to 28 in copper, TiN and AuAl₂, and in an earlier test by 38 in VN."}, "notes": ["The spectrum is that of independent particles, without local fields or spin–orbit coupling. The free electrons' damping isn't calculated, but taken as 0.1 eV. The transitions between bands are smeared by 0.1 eV, and their lifetimes, which would smooth peaks and dips, are left out.", "A reflectance is a flat surface's at normal incidence, and the colour is that of its mirror reflection in daylight. They and ε are means over polarisations. The film is free-standing and has that mean ε, and the sunlight is AM1.5G. The sphere is far smaller than the wavelength, and a value for a range is a mean over photon energy. The dip is the lowest clear local minimum from 390 to 750 nm, and its place is only rough.", "The lowest plasmon is taken as the first energy at which ε₁ rises through zero with an ε₂ under 2, or under 5 if that zero is sharp. The strongest peak of energy loss can lie far higher.", "The remaining notes are on the crystal's structure and ground state.", "r²SCAN leaves the 4f electron of trivalent Ce at the Fermi level, which can make an insulator a metal. A partly filled 4f shell has several states in r²SCAN, and a calculation can end in one that is up to 0.1 eV per atom above the lowest.", "r²SCAN can give a metal moments that are too large, or that the real one lacks, and can choose the wrong order."], "caution": "Some of these results are doubtful; see the notes after them.", "structure": {"cell": {"a": 7.329}, "sites": [["Na", "4a", 0, 0, 0], ["Ce", "4b", 0.5, 0.5, 0.5], ["Ir", "4c", 0.25, 0.25, 0.25], ["H", "24g", 0.0182, 0.25, 0.25]], "relaxed_in": "r²SCAN", "starting_structure": "a guess, made by putting other elements into another crystal's structure, and relaxing or resizing it with learned potentials"}, "values": {"unscreened_plasma_energy_of_free_electrons_eV": 1.23, "polarisation_of_plasmon_and_onset": "in the direction in which the crystal conducts best", "lowest_plasmon_eV": 7.82, "interband_onset_eV": null, "reflectance_percent": {"450 nm": 11, "550 nm": 15, "633 nm": 23, "650 nm": 23}, "permittivity_at_633_nm": {"ε1": 1.6, "ε2": 4.3}, "dip_in_reflectance": {"wavelength_nm": 410, "reflectance_percent": 4}, "interband_ε2": {"0.5 eV": 22, "0.75 eV": 6.0, "1 eV": 4.5, "1.25 eV": 5.6, "1.5 eV": 4.2, "2 eV": 4.1, "3 eV": 0.89, "5 eV": 1.9}, "colour_CIELAB": {"L*": 46, "a*": 12, "b*": 15, "C*": 19}, "sunlight_absorbed_by_an_opaque_piece_percent": 75, "daylight_through_a_10_nm_film_percent": 75, "width_of_hyperbolic_range_eV": null, "absorption_of_a_small_sphere_in_water_um2_per_um3": {"400 to 700 nm": 16, "700 to 1350 nm": 14}, "mean_interband_ε2_from_800_to_2500_nm": 6.6}, "ground_state": {"method": "r²SCAN", "program": "dft", "energy_above_hull_meV_per_atom": 2, "magnetic_order": "antiferromagnetic"}, "notes_on_the_results": {"notes": ["The free electrons' plasma energy is 1.23 eV (1.3 at 35° from a, 1.3 at 45° from b and 1.0 at 55° from a). The plasmon is given for light polarised in the direction in which the crystal conducts best. That polarisation's ε₁ first rises through zero at 0.94 eV, but with an ε₂ of 4.3 that is too damped to count as a plasmon. With such a loss a zero counts only if its width is under a fifth of its energy, and this one's width is 0.34 eV. The lowest zero that is sharp, or has little loss, is the plasmon at 7.82 eV.", "Up to 8 eV, the mean ε₂ of the transitions between bands has local peaks of 5.6 at 1.2 eV and 8.6 at 5.9 eV. For light polarised in the direction in which the crystal conducts best, the ε₂ of the transitions between bands is already over 1 at 0.3 eV, the lowest energy that is looked at, so no onset is given. But it falls under 1 higher up. Counting only energies below 5 eV, it stays there longest from 2.99 eV, and that stretch ends at 4.58 eV. A clear window, in which it stays under 1 just above the plasmon, is looked for only where the plasmon lies under 5 eV.", "Between 0.5 and 5 eV, a small sphere of it in water absorbs with its most prominent peak at 0.87 eV, where its cross-section for each volume is 23 μm² per μm³ and ε is −3.4 + 3.6i for the polarisation that absorbs most. The sphere's plasmon needs ε₁ near −3.5 and a small ε₂.", "These are the figures of the magnetic order that is given, and can change much with that order. The plasma energy and colour can be far off if the moments are false. Correlation, which makes the electrons of a narrow f band heavier, is left out, so the real plasma energies are probably lower. Its magnetic order, with its orbitals, has less symmetry than the structure, and so adds to any difference between polarisations. Domains, or warmth, would average that part out. r²SCAN misplaces the f levels of Ce, so the transitions from or to them are unreliable.", "The order of its spins splits polarisations that the structure makes alike, so its contrast between polarisations and any hyperbolic range may owe something to that order, and aren't given as values."]}, "run_times": {"this_property": ["r²SCAN single point with independent-particle optics (18 atoms, 512 k-points, 99 empty bands, k·p interpolation between the k-points, spin-polarised): 10 min on 16 vCPUs (Intel Xeon)."]}}